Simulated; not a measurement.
{"formula": "Hf2Ti2C3", "space_group": "C2/m", "property": "orbital make-up of the electronic states", "method": {"name": "r²SCAN, with Löwdin's projections of the states", "program": "our DFT code", "known_error": "In our tests on 61 crystals, our DFT code and VASP agreed within 0.05 eV on a centre and 1 point on a share nine times in ten, but another choice of orbitals often changes a share by 10 to 60% of itself, and typically moves a centre by 0.1 eV, or by 0.3 for an early metal's d and 0.7 for a metal's p."}, "notes": ["Our DFT code projects the states on free atoms' orbitals, made orthogonal by Löwdin's method, and our own script averages over energy, so counts and shares are approximate.", "A shell's centre is the mean energy of the middle 80% of its filled states, over all its element's atoms, and its marks are the means around their 10% and 90% points. Its count includes its share of the bonds, so a formally empty shell has one too.", "Energies are from the Fermi level, and states are counted down to −17 eV. A shell may have gaps between its marks, so its centre is a mean and needn't be a level. Weight in a distant band can pull a mark far out, and the centre too.", "Densities of states are of both spins, and are converged to about 5%, except beside narrow peaks and in dips. Those at the Fermi level are averaged over about 0.1 eV, so beside a steep edge they take in its tail.", "The rest of the states lies in shells that aren't named, such as most elements' outer s, or in no orbital, as between the atoms. Most metals' empty p shells aren't projected on, so their neighbours' counts and shares take in part of that weight.", "These states are calculated without spin–orbit coupling, which would split Hf 5d."], "values": {"filled_shells": {"Hf 5d": {"electrons_per_atom": 2.9, "centre_eV": null, "lower_mark_eV": null, "upper_mark_eV": -0.7}, "Ti 3d": {"electrons_per_atom": 2.7, "centre_eV": -2.44, "lower_mark_eV": null, "upper_mark_eV": -0.4}, "C 2p": {"electrons_per_atom": 3.4, "centre_eV": -3.22, "lower_mark_eV": -5.0, "upper_mark_eV": -1.9}}, "states_at_the_fermi_level_per_eV_per_atom": 0.34, "mean_states_per_eV_per_atom_in_ranges_from_the_fermi_level": {"−1.5 to 0 eV": 0.39, "−0.3 to 0 eV": 0.35, "0 to 0.3 eV": 0.38, "0 to 1.5 eV": 0.38}, "shares_at_the_fermi_level_percent": {"Ti 3d": 55, "Hf 5d": 33, "C 2p": 9, "the rest": 4}, "states_at_the_fermi_level_per_eV_per_atom_of_its_element": {"Hf 5d": 0.39, "Ti 3d": 0.65, "C 2p": 0.071}}, "structure": {"cell": {"a": 10.714, "b": 3.222, "c": 5.432, "beta": 103.6}, "sites": [["Hf", "4i", 0.3805, 0, 0.1331], ["Ti", "4i", 0.1422, 0, 0.3557], ["C", "2a", 0, 0, 0], ["C", "4i", 0.2496, 0, 0.7401]], "relaxed_in": "r²SCAN", "starting_structure": "a calculated one from the Alexandria database"}, "ground_state": {"method": "r²SCAN", "program": "our DFT code", "energy_above_hull_meV_per_atom": 13, "magnetic_order": "none"}, "notes_on_the_results": {"notes": ["Part of Hf 5d lies far down, among the s bands, which pull its lower mark down to −9.6 eV, and can pull its centre too, which comes out at −3.35 eV, so neither is given as a value.", "Part of Ti 3d lies far down, among the s bands, which pull its lower mark down to −6.8 eV, so that isn't given as a value.", "Within 1.5 eV of the Fermi level the density of states, per eV and atom and averaged over about 0.1 eV, is highest (0.69) at −1.00 eV. It stays above half of that from −1.23 to −0.58 eV. Within 1.5 eV of the Fermi level it is lowest (0.11) at −1.45 eV."]}, "run_times": {"this_property": ["Our DFT code, r²SCAN single point with density of states (7 atoms, 1,008 k-points, 5,733-point k-mesh for the density of states): 28 s on 16 vCPUs (AMD EPYC)."]}}